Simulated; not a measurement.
{"formula": "LaCeBeN3", "space_group": "P2_1/m", "property": "band gap", "method": {"name": "HSE06, without phonons or spin–orbit coupling, but for the values that name the coupling", "program": "dft", "known_error": "In our three tests on gaps that end in an empty f level, HSE06 without spin–orbit coupling lay 0 to 1.1 eV above the measured optical gap."}, "notes": ["Coordinates of k are in the reciprocal axes of the conventional cell."], "values": {"band_gap_eV": 1.44, "gap_type": "indirect", "valence_top_at": "zone-boundary point k = (0, 0, 0.5)", "conduction_bottom_at": "Γ", "least_direct_gap_eV": 1.56, "least_direct_gap_at": "Γ", "band_gap_with_spin_orbit_eV": 1.44}, "structure": {"cell": {"a": 6.984, "b": 3.428, "c": 7.403, "beta": 100.1}, "sites": [["La", "2e", 0.2145, 0.25, 0.1714], ["Ce", "2e", 0.1887, 0.25, 0.6537], ["Be", "2e", 0.6005, 0.25, 0.0715], ["N", "2e", 0.4921, 0.25, 0.8504], ["N", "2e", 0.8467, 0.25, 0.1254], ["N", "2e", 0.8509, 0.25, 0.5808]], "relaxed_in": "r²SCAN", "starting_structure": "a calculated one from the Alexandria database"}, "ground_state": {"method": "r²SCAN", "program": "dft", "energy_above_hull_meV_per_atom": 20, "band_gap_eV": 1.0, "magnetic_order": "none"}, "notes_on_the_results": {"notes": ["Spin–orbit coupling doesn't change the gap in r²SCAN on this structure, and so is taken not to change HSE06's."]}, "run_times": {"this_property": ["HSE06 single point with band energies (12 atoms, 96 k-points, bands at 5 k-points): 4.2 min on 16 vCPUs (Intel Xeon).", "r²SCAN+SOC single point with band energies (12 atoms, 60 k-points, with a search for the band edges over many further k-points): 25 s on 16 vCPUs (Intel Xeon).", "Together these used 74 vCPU-minutes.", "Of these, the runs added for a study of the band edges with spin–orbit coupling (methods run: r²SCAN+SOC) used 6.7 vCPU-minutes.", "A calculation may also rest on runs that weren't added for it."]}}